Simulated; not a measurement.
{"formula": "TbOsGa3", "space_group": "Pm-3m", "property": "Mössbauer parameters", "of": {"nucleus": "189Os"}, "method": {"name": "r²SCAN", "program": "our DFT code", "known_error": "These runs use's own PAW data, which differ from the ground state's."}, "notes": ["The parameters are for atoms at rest. Velocities are for the γ ray of 36.2 keV. The coupling is eQVzz, for the ground level's tabulated quadrupole moment Q of +860 mb (Stone, IAEA, INDC(NDS)-0833, 2021).", "The isomer shift is against a source of ¹⁸⁹Ir, from the density at the nucleus by a straight line that is fitted to the measured shifts of 5 sites. So few sites, none of them in an alloy, make the known error itself unsure, and three of them are complex ions, which we calculated in salts of our own choice. We haven't compared this nucleus's calculated couplings with measured ones. Any hyperfine field from the 4f moments of Tb is left out.", "Spin–orbit coupling is left out, which can move the gradients at and beside Os. In our tests it moved some heavy elements' by next to nothing, and Bi's in Bi₂Se₃ by over half.", "The remaining notes are on the crystal's structure and ground state.", "Tb is calculated as trivalent, with its 4f electrons held in the core, so their moment and levels are left out. Its PAW file is pslibrary's, regenerated with an added f projector that was set by agreement with VASP.", "The ground state's values with spin–orbit coupling are our DFT code's without it, plus the changes that VASP finds in r²SCAN, since our DFT code can't add it with our PAW files that hold 4f electrons in the core."], "caution": "Some of these results are doubtful; see the notes after them.", "structure": {"cell": {"a": 6.395}, "sites": [["Tb", "3c", 0, 0.5, 0.5], ["Os", "3d", 0.5, 0, 0], ["Ga", "1b", 0.5, 0.5, 0.5], ["Ga", "8g", 0.2089, 0.2089, 0.2089]], "relaxed_in": "r²SCAN", "starting_structure": "a measured one from the Crystallography Open Database"}, "values": {"sites": {"Os": {"isomer_shift_mm_per_s": 0.37, "quadrupole_coupling_mm_per_s": 1.83, "Vzz_1e21_V_per_m2": 2.56, "asymmetry": 0, "Vzz_axis": "along ⟨100⟩"}}}, "ground_state": {"method": "r²SCAN", "program": "our DFT code", "energy_above_hull_meV_per_atom": 8, "magnetic_order_without_4f_moments": "none"}, "notes_on_the_results": {"notes": ["At Os, a coarser mesh of k-points changes the quadrupole coupling by 0.19 mm/s.", "By Löwdin's projections in our DFT code, Os's d orbitals hold 7.17 electrons, and dxy + dx²−y² − (dxz + dyz)/2 − dz² is +0.07, with z along the axis of Vzz. These counts move charge from anions to cations, so they compare only between sites with like neighbours, and to about 0.03 electron. A positive imbalance makes Vzz more positive, but uneven p orbitals, which aren't counted, often outweigh it."]}, "run_times": {"this_property": ["Our DFT code, r²SCAN single point with electric field gradients (15 atoms, 686 k-points): 18 s on 4 vCPUs (Intel Xeon).", "Our DFT code, r²SCAN single point with electric field gradients on a coarser k-mesh as a check (15 atoms, 500 k-points): 18 s on 4 vCPUs (Intel Xeon).", "Our DFT code, r²SCAN single point (15 atoms, 500 k-points): 25 s on 4 vCPUs (AMD EPYC).", "Together these used 4.1 vCPU-minutes."]}}